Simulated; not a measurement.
{"formula": "TlRe3S4Cl2", "space_group": "P-1", "property": "spin–orbit splittings at the band edges", "method": {"name": "r²SCAN with spin–orbit coupling", "program": "dft", "known_error": "In our tests on 11 semiconductors with no atom heavier than tellurium, r²SCAN's split-off energies were typically 5% under the measured ones (in Carrier and Wei, arXiv:cond-mat/0403409), while its gaps are usually too narrow, and its spin splittings have had only one test against measurement (Sakano et al., arXiv:1205.3005)."}, "notes": ["The bands, and so the gap, were made self-consistent with spin–orbit coupling, with no atom moved.", "The crystal has an inversion, which with time reversal keeps every level twofold, so no band's spins are split.", "Coordinates of k are in the reciprocal axes of the conventional cell.", "The remaining notes are on the crystal's structure and ground state.", "The gap in r²SCAN+rVV10 is typically 20 to 30% too narrow, by our tests."], "values": {"r²SCAN_gap_without_the_coupling_eV": 1.89, "r²SCAN_gap_with_the_coupling_eV": 1.83, "valence_top_at": "zone-boundary point k = (0, 0.5, −0.5)", "conduction_bottom_at": "zone-boundary point k = (0.5, −0.5, 0)", "valence_spin_splitting_meV": 0, "valence_spin_splitting_coefficient_α_eV_Å": 0, "conduction_spin_splitting_meV": 0, "conduction_spin_splitting_coefficient_α_eV_Å": 0}, "structure": {"cell": {"a": 6.361, "b": 8.745, "c": 16.317, "alpha": 94.76, "beta": 92.77, "gamma": 96.38}, "sites": [["Tl", "2i", 0.0342, 0.4927, 0.3527], ["Tl", "2i", 0.4558, -0.0026, 0.1677], ["Re", "2i", 0.0384, 0.3101, 0.9489], ["Re", "2i", 0.0775, 0.5943, 0.9078], ["Re", "2i", 0.2245, 0.9234, 0.5047], ["Re", "2i", 0.2752, 0.5256, 0.0397], ["Re", "2i", 0.429, 0.1076, 0.4124], ["Re", "2i", 0.4602, 0.1648, 0.5734], ["S", "2i", 0.1467, 0.1962, 0.4903], ["S", "2i", 0.1515, 0.6127, 0.1698], ["S", "2i", 0.2127, 0.8745, 0.3573], ["S", "2i", 0.2211, 0.2646, 0.0753], ["S", "2i", 0.2692, 0.9807, 0.6514], ["S", "2i", 0.2935, 0.7851, -0.0008], ["S", "2i", 0.3433, 0.6756, 0.5188], ["S", "2i", 0.3573, 0.4313, 0.8974], ["Cl", "2i", 0.0783, 0.0651, 0.8786], ["Cl", "2i", 0.1876, 0.7154, 0.7881], ["Cl", "2i", 0.3257, 0.243, 0.2981], ["Cl", "2i", 0.4116, 0.3761, 0.671]], "relaxed_in": "r²SCAN+rVV10", "starting_structure": "a calculated one from the Materials Project"}, "ground_state": {"method": "r²SCAN+rVV10", "program": "dft", "energy_above_hull_meV_per_atom": 0, "magnetic_order": "none"}, "notes_on_the_results": {"notes": ["Without the coupling, neither edge is a threefold level that lies clear of the other bands, so no split-off energy is given."]}, "run_times": {"this_property": ["r²SCAN single point, 2 runs (40 atoms): 9 s (12 k-points) and 16 s (50 k-points) on 16 vCPUs (AMD EPYC).", "r²SCAN single point with band energies, 2 runs (40 atoms, 12 k-points): 23 s (bands at 38 k-points) and 25 s (bands at 37 k-points) on 16 vCPUs (AMD EPYC).", "r²SCAN+SOC single point with band energies (40 atoms, 12 k-points, with a search for the band edges over many further k-points): 43 s on 16 vCPUs (AMD EPYC).", "Together these used 31 vCPU-minutes."]}}